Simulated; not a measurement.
{"material": "amorphous SiO₂/largely crystalline HfO₂ with an oxide layer of 75% U and 25% B", "family": "dipole layers between amorphous silica and largely crystalline hafnia", "design": {"dopant": "U", "codopant": "B", "share": 25}, "added_cations_1e14_per_cm2": {"B": 1.81, "U": 5.44}, "method": "Learned potentials made this structure. NEP89 quenched the two films, and PET-MAD relaxed them, and then, with every mass set to 25 u, melted the middle of the stack at 5000 K, held it at 3200 K for 4.5 ps, cooled it to 1400 K in 9 ps and then to 100 K, and relaxed it. r²SCAN at 500 eV (PAW, Γ point, dipole correction) then relaxed it for up to 12 steps, towards 0.12 eV/Å. Atoms tagged 0 stayed where the potentials put them, and those tagged 2 moved as one body. The undoped stacks' and crystalline oxides' values were calculated beforehand in the DFT code, with the same PAW files. A threshold shift is the vacuum step of a blank, which is the same stack with a layer of HfO₂, less this stack's.", "check_against_measurements": "This method missed its check: for six elements, differences between mean shifts were 0.32 V off, where 0.25 was allowed and predicting no change gives 0.44. That supports a large change's direction, and not its size. The other quantities are unchecked. No measured shift was compared for B. No measured shift was compared for U.", "limits": "There is no silicon channel, gate metal or fixed charge, and the layer was put at the interface by hand. The potentials have no explicit long-range electrostatics. PET-MAD's energies favour large dipoles more than r²SCAN's do, so it probably exaggerates differences between layers. The slab's free faces can set its gap. The melt's height is fixed by an assumed volume for each oxide, which the added thickness mostly repeats.", "note": "This is one small glass. Its step scatters from glass to glass by 0.6 to 1.2 V, depending on the layer, so only the mean of many is a prediction. A state's shares are as the DFT code divides it among the atoms, and another division would give other shares.", "zero_of_the_shifts": "The blank only adds HfO₂ to HfO₂, which should shift nothing, yet its vacuum step lies 0.26 ± 0.05 V from that of the stack with no layer, for an unknown cause. So the zero of these shifts is unsure by about that much, and those from the blank were mostly more negative than the measured ones.", "threshold_shift_of_all_cells_V": {"mean": -0.336, "standard_error": 0.064, "cells": 117, "mean_from_the_stack_with_no_layer": -0.076}, "r2SCAN": {"vacuum_step_hafnia_less_silica_eV": -1.071, "slab_gap_eV": 1.829, "highest_filled_state_shares": {"O": 0.92, "Si": 0.0, "Hf": 0.04, "B": 0.01, "U": 0.03}, "lowest_empty_state_shares": {"O": 0.1, "Si": 0.0, "Hf": 0.0, "B": 0.0, "U": 0.89}, "threshold_shift_V": 0.297, "largest_force_left_eV_per_angstrom": 1.541, "dopants": {"B": {"effective_coordination_number": 3.3, "oxygen_bond_angstrom": 1.424, "share_of_its_oxygens_on_Si": 0.29, "share_of_its_oxygens_on_Hf": 0.71}, "U": {"effective_coordination_number": 5.07, "oxygen_bond_angstrom": 2.047, "share_of_its_oxygens_on_Si": 0.24, "share_of_its_oxygens_on_Hf": 0.67}}, "Si_O_Si_bridges": 42, "oxygens_on_one_Si": 12, "O_O_bonds": 0}, "structure_from_the_learned_potentials": {"cell_angstrom": [10.5, 10.5, 30.0], "elements": "O O O O O O Si O O O O Si O Si O O O O O O Si Si O O O Si O O Si Si O O Si O O O Si Si O O O Si O Si O Si O O O O O Si Si Si O O Si Si O Si O Si O Si O O O Si O O O Si O O O Hf O O O Hf Hf Hf O O O Hf Hf O O O O O O O O O O O Hf O O Hf O Hf O Hf O O Hf Hf O O Hf O O Hf Hf Hf O O O O O Hf Hf Hf O O O O O O Hf O O O Hf Hf O O Hf Hf O O O O O B O O U U O O U O O O B O O O O O O U U O O O O O U", "tags": "10001101011011010100010001101011110100110100101110011000110110110010001012112222121121221212222111111221211221212112211222212111121221121112221211111111111111111111111111111", "positions_angstrom": [[1.083, 7.872, 12.547], [0.661, 9.747, 8.103], [6.392, 0.08, 5.838], [7.056, 6.276, 7.728], [9.178, 3.633, 13.724], [6.838, 4.359, 9.8], [3.548, 4.322, 8.35], [9.668, 2.058, 11.704], [1.014, 5.761, 5.48], [1.962, 8.635, 10.147], [7.969, 5.396, 12.221], [2.032, 4.522, 5.779], [5.185, 7.74, 10.487], [7.193, 0.052, 9.405], [0.21, 8.219, 5.985], [8.16, 1.46, 9.13], [8.786, 9.761, 6.828], [3.871, 5.466, 9.465], [6.623, 9.384, 8.253], [3.448, 2.837, 8.997], [7.683, 5.137, 8.659], [5.272, 9.245, 11.208], [4.848, 4.446, 7.381], [6.923, 8.059, 5.903], [3.56, 4.6, 5.127], [10.184, 6.594, 9.469], [5.415, 5.249, 11.641], [0.083, 6.417, 7.892], [1.654, 10.014, 9.346], [8.781, 2.547, 7.853], [8.156, 9.802, 10.414], [3.162, 6.684, 11.629], [0.251, 0.877, 11.6], [3.83, 9.753, 11.784], [0.452, 0.403, 5.725], [6.984, 7.979, 14.461], [10.4, 6.648, 6.282], [6.131, 1.59, 6.406], [0.965, 6.163, 10.367], [9.269, 1.051, 19.248], [1.228, 3.154, 5.33], [1.76, 7.352, 11.18], [7.602, 1.926, 6.965], [0.953, 1.858, 6.291], [9.836, 8.022, 10.16], [5.069, 4.354, 5.774], [8.828, 5.768, 9.623], [5.798, 0.012, 10.291], [7.786, 10.475, 16.676], [2.431, 1.623, 6.901], [10.278, 2.245, 7.345], [8.553, 2.374, 12.878], [3.428, 2.086, 15.688], [3.51, 1.493, 8.093], [5.62, 2.829, 5.454], [5.017, 1.381, 7.559], [9.11, 8.911, 11.305], [6.851, 4.47, 11.457], [8.871, 6.285, 5.795], [4.464, 6.269, 10.773], [0.85, 0.692, 10.12], [7.275, 6.494, 6.136], [2.9, 8.382, 14.355], [8.536, 5.106, 13.73], [2.263, 4.556, 7.391], [8.531, 4.134, 7.721], [3.57, 0.924, 14.585], [10.399, 9.663, 6.658], [6.222, 5.468, 5.382], [3.064, 0.186, 8.902], [0.95, 7.617, 16.569], [7.186, 9.444, 6.717], [5.715, 4.138, 18.826], [4.033, 10.282, 24.86], [9.167, 7.747, 17.283], [9.329, 7.81, 20.654], [9.269, 2.635, 22.859], [7.529, 7.842, 24.815], [7.535, 10.284, 24.863], [5.78, 3.883, 24.443], [5.916, 2.698, 20.684], [7.532, 1.224, 23.338], [0.437, 1.41, 21.236], [0.348, 9.248, 20.975], [4.03, 2.589, 24.81], [0.549, 0.028, 19.37], [4.035, 6.469, 23.337], [9.282, 0.105, 23.049], [6.924, 2.879, 16.451], [4.029, 5.032, 24.868], [4.726, 9.486, 17.734], [2.275, 2.629, 22.858], [0.535, 5.029, 24.873], [9.277, 7.883, 22.857], [5.784, 0.106, 23.046], [0.184, 3.809, 20.366], [7.44, 1.454, 21.286], [9.243, 6.036, 19.515], [1.996, 2.632, 20.711], [7.551, 6.665, 21.257], [2.412, 4.478, 20.07], [5.784, 9.134, 24.435], [5.778, 2.632, 22.855], [7.865, 1.629, 17.876], [7.53, 5.034, 24.872], [9.097, 2.589, 20.66], [4.861, 9.697, 20.454], [0.525, 2.587, 24.813], [9.279, 3.884, 24.447], [6.1, 8.169, 20.752], [5.784, 5.353, 23.053], [3.974, 1.753, 20.88], [7.532, 6.472, 23.343], [3.959, 7.026, 21.184], [0.961, 9.945, 14.711], [2.286, 9.131, 24.436], [0.536, 6.466, 23.34], [0.752, 7.685, 14.62], [1.721, 5.761, 14.61], [2.291, 7.878, 22.851], [7.524, 2.59, 24.816], [4.039, 7.84, 24.808], [9.283, 5.356, 23.06], [2.081, 8.038, 20.649], [4.032, 1.22, 23.335], [0.676, 5.518, 19.31], [0.668, 6.611, 21.215], [6.114, 1.453, 18.974], [2.558, 6.71, 19.054], [0.54, 7.837, 24.807], [6.145, 9.071, 12.553], [2.284, 5.351, 23.05], [9.283, 9.135, 24.44], [0.332, 7.793, 18.981], [7.806, 8.992, 20.223], [0.533, 10.278, 24.866], [7.457, 5.25, 19.43], [8.119, 7.033, 15.8], [5.848, 6.73, 19.33], [2.28, 0.103, 23.047], [0.531, 1.219, 23.34], [2.281, 3.882, 24.443], [8.464, 1.1, 13.853], [5.785, 7.881, 22.851], [0.072, 9.705, 17.534], [10.122, 9.948, 12.039], [4.359, 3.406, 15.292], [0.017, 8.173, 17.574], [8.317, 8.13, 12.467], [8.349, 3.39, 18.818], [9.489, 0.056, 15.605], [4.124, 5.5, 19.614], [7.327, 5.748, 17.28], [7.183, 2.983, 12.105], [2.573, 9.994, 13.417], [2.422, 9.559, 19.424], [9.528, 6.215, 14.453], [7.284, 5.233, 14.766], [7.142, 8.387, 13.188], [3.365, 4.353, 17.686], [3.878, 1.523, 17.145], [4.738, 5.897, 16.159], [9.607, 1.72, 16.487], [9.404, 8.688, 14.925], [1.569, 1.069, 12.553], [4.187, 0.306, 18.859], [5.888, 4.451, 16.368], [7.489, 3.992, 21.025], [4.705, 4.374, 21.076], [1.914, 1.509, 19.093], [0.736, 4.923, 17.43], [1.993, 2.846, 15.719], [2.364, 4.926, 16.185]]}, "structure_after_r2SCAN": {"cell_angstrom": [10.5, 10.5, 30.0], "elements": "O O O O O O Si O O O O Si O Si O O O O O O Si Si O O O Si O O Si Si O O Si O O O Si Si O O O Si O Si O Si O O O O O Si Si Si O O Si Si O Si O Si O Si O O O Si O O O Si O O O Hf O O O Hf Hf Hf O O O Hf Hf O O O O O O O O O O O Hf O O Hf O Hf O Hf O O Hf Hf O O Hf O O Hf Hf Hf O O O O O Hf Hf Hf O O O O O O Hf O O O Hf Hf O O Hf Hf O O O O O B O O U U O O U O O O B O O O O O O U U O O O O O U", "tags": "10001101011011010100010001101011110100110100101110011000110110110010001012112222121121221212222111111221211221212112211222212111121221121112221211111111111111111111111111111", "positions_angstrom": [[1.082, 7.993, 12.603], [0.661, 9.747, 8.103], [6.392, 0.08, 5.838], [7.056, 6.276, 7.728], [9.237, 3.758, 13.52], [6.786, 4.372, 9.759], [3.548, 4.322, 8.35], [9.603, 2.09, 11.598], [1.014, 5.761, 5.48], [1.89, 8.676, 10.173], [7.858, 5.482, 12.118], [2.032, 4.522, 5.779], [5.056, 7.813, 10.423], [7.114, 0.117, 9.372], [0.21, 8.219, 5.985], [8.122, 1.498, 9.122], [8.786, 9.761, 6.828], [3.804, 5.506, 9.439], [6.623, 9.384, 8.253], [3.448, 2.837, 8.997], [7.683, 5.137, 8.659], [5.157, 9.338, 11.121], [4.848, 4.446, 7.381], [6.923, 8.059, 5.903], [3.56, 4.6, 5.127], [10.136, 6.641, 9.451], [5.337, 5.3, 11.586], [0.083, 6.417, 7.892], [1.642, 10.044, 9.342], [8.781, 2.547, 7.853], [8.037, 9.905, 10.432], [3.099, 6.71, 11.634], [0.195, 0.915, 11.542], [3.743, 9.845, 11.752], [0.452, 0.403, 5.725], [6.796, 7.894, 14.246], [10.4, 6.648, 6.282], [6.131, 1.59, 6.406], [0.85, 6.263, 10.454], [9.085, 1.011, 19.194], [1.228, 3.154, 5.33], [1.717, 7.42, 11.224], [7.602, 1.926, 6.965], [0.953, 1.858, 6.291], [9.708, 8.102, 10.024], [5.069, 4.354, 5.774], [8.819, 5.759, 9.629], [5.68, 0.107, 10.189], [7.608, 10.546, 16.648], [2.431, 1.623, 6.901], [10.278, 2.245, 7.345], [8.53, 2.472, 12.78], [3.314, 2.347, 15.825], [3.51, 1.493, 8.093], [5.62, 2.829, 5.454], [5.017, 1.381, 7.559], [9.025, 8.97, 11.209], [6.758, 4.515, 11.395], [8.871, 6.285, 5.795], [4.382, 6.331, 10.737], [0.859, 0.754, 10.09], [7.275, 6.494, 6.136], [3.092, 8.639, 14.342], [8.499, 5.179, 13.574], [2.263, 4.556, 7.391], [8.531, 4.134, 7.721], [3.089, 1.03, 14.867], [10.399, 9.663, 6.658], [6.222, 5.468, 5.382], [3.064, 0.186, 8.902], [1.131, 7.582, 16.431], [7.186, 9.444, 6.717], [5.51, 3.943, 19.156], [3.855, 10.115, 24.817], [9.315, 7.404, 16.914], [9.15, 7.744, 20.624], [9.091, 2.468, 22.815], [7.351, 7.675, 24.771], [7.357, 10.117, 24.819], [5.602, 3.716, 24.399], [5.731, 2.532, 20.719], [7.354, 1.057, 23.294], [0.312, 1.356, 21.171], [0.208, 9.167, 20.891], [3.852, 2.422, 24.766], [0.341, -0.035, 19.314], [3.857, 6.302, 23.293], [9.104, -0.062, 23.005], [6.818, 3.039, 16.63], [3.851, 4.865, 24.825], [4.437, 9.662, 17.594], [2.097, 2.462, 22.814], [0.357, 4.862, 24.829], [9.099, 7.716, 22.814], [5.606, -0.061, 23.002], [0.107, 3.827, 20.55], [7.322, 1.345, 21.245], [9.041, 6.001, 19.43], [1.926, 2.661, 20.694], [7.371, 6.517, 21.207], [2.165, 4.097, 19.272], [5.606, 8.967, 24.391], [5.6, 2.465, 22.811], [7.596, 1.645, 17.887], [7.352, 4.866, 24.829], [8.983, 2.504, 20.668], [4.203, 9.082, 20.399], [0.347, 2.42, 24.77], [9.101, 3.716, 24.404], [5.847, 7.983, 20.728], [5.606, 5.186, 23.009], [3.83, 1.301, 20.846], [7.354, 6.305, 23.299], [3.796, 6.631, 21.221], [0.754, 9.858, 14.659], [2.108, 8.964, 24.392], [0.358, 6.299, 23.297], [0.377, 7.803, 14.514], [1.491, 6.018, 14.453], [2.113, 7.711, 22.807], [7.346, 2.423, 24.772], [3.861, 7.672, 24.765], [9.105, 5.19, 23.017], [2.06, 8.049, 20.597], [3.854, 1.053, 23.292], [0.485, 5.478, 19.339], [0.531, 6.589, 21.131], [5.914, 1.291, 19.025], [2.333, 6.575, 19.175], [0.362, 7.67, 24.764], [6.128, 9.176, 12.393], [2.106, 5.184, 23.007], [9.105, 8.968, 24.397], [0.157, 7.722, 18.839], [7.544, 8.835, 20.178], [0.355, 10.111, 24.822], [7.276, 5.142, 19.469], [7.869, 7.028, 15.681], [5.581, 6.504, 19.356], [2.102, -0.064, 23.003], [0.353, 1.052, 23.296], [2.103, 3.715, 24.399], [8.431, 1.256, 13.819], [5.607, 7.714, 22.807], [-0.146, 9.593, 17.39], [10.06, 9.982, 11.946], [4.686, 3.098, 15.092], [-0.04, 8.077, 17.46], [8.27, 8.154, 12.374], [8.245, 3.376, 18.86], [9.323, 0.167, 15.558], [3.882, 5.2, 19.612], [6.883, 5.893, 17.178], [7.127, 3.057, 12.077], [2.516, 10.126, 13.467], [2.126, 9.432, 19.122], [9.367, 6.389, 14.244], [7.339, 5.185, 14.713], [7.052, 8.402, 13.024], [3.74, 5.04, 17.414], [3.66, 1.842, 17.325], [4.546, 5.862, 15.204], [9.516, 1.752, 16.511], [9.033, 8.83, 14.89], [1.456, 1.122, 12.572], [3.853, 0.264, 18.892], [5.677, 4.547, 16.081], [7.277, 3.888, 21.057], [3.815, 3.774, 21.092], [1.79, 1.386, 19.143], [0.698, 5.155, 17.336], [2.165, 3.547, 15.726], [2.208, 5.656, 16.179]]}, "run_times": ["melt and quench of 2 cells with the learned potential PET-MAD, 64 runs (173 atoms): 2,401 to 6,276 s each on 4 vCPUs (AMD EPYC, Intel Xeon).", "r²SCAN relaxation, 126 runs (173 atoms): 574 to 7,458 s each on 16 vCPUs (AMD EPYC, Intel Xeon).", "HSE06 single point, 4 runs (173 atoms): 693 to 2,666 s each on 16 vCPUs (AMD EPYC, Intel Xeon)."]}